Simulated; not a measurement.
{"formula": "Fe2OsBr8", "space_group": "C2/m", "property": "Bader charges", "method": {"name": "r²SCAN+U+rVV10 (U = 2.5 eV on Fe), with Bader's analysis of the density", "program": "our DFT code", "known_error": "In our tests on over 100 crystals, our DFT code's and VASP's mean charges of an element differed by 0.01 e in the median, and by about 0.3 e at most, in perchlorates, where our DFT code's match a calculation with all the electrons."}, "notes": ["Sites are numbered by element in the order of the structure's list, and are given only where an element's atoms differ by 0.05 e or more.", "A Bader charge is not an oxidation state: in a salt it's usually smaller, and in an alloy it also counts how the atoms share the space.", "Our own script averages the atoms' charges, and gives any maximum of the density on a bond between two like atoms of a non-metal or metalloid to those atoms.", "The values leave out spin–orbit coupling.", "The remaining notes are on the crystal's structure and ground state.", "The magnetic orders were compared without spin–orbit coupling, which is strong on Os, and can change which is lowest.", "r²SCAN+U+rVV10 can choose the wrong magnetic order, or give one to a crystal that really has none."], "caution": "The crystal's structure or ground state is in some doubt; see the notes after the results.", "values": {"mean_charges_e": {"Fe": 1.18, "Os": 1.1, "Br": -0.43}, "charges_of_unlike_sites_e": {"Br1": -0.38, "Br2": -0.58, "Br3": -0.38}, "mean_basin_volumes_Å3": {"Fe": 14.2, "Os": 15.5, "Br": 34.5}}, "structure": {"cell": {"a": 13.604, "b": 7.296, "c": 6.464, "beta": 90.51}, "sites": [["Fe", "4i", 0.1634, 0, 0.4433], ["Os", "2a", 0, 0, 0], ["Br", "4i", 0.1627, 0, 0.8287], ["Br", "4i", 0.3275, 0, 0.3342], ["Br", "8j", 0.064, 0.2359, 0.2457]], "relaxed_in": "r²SCAN+U+rVV10 (U = 2.5 eV on Fe)", "starting_structure": "a calculated one from the Alexandria database"}, "ground_state": {"method": "r²SCAN+U+rVV10", "program": "our DFT code", "energy_above_hull_meV_per_atom": 103, "magnetic_order": "ferrimagnetic"}, "notes_on_the_results": {"notes": ["The remaining notes are on the crystal's structure and ground state.", "The crystal's relaxation moved far from the starting structure.", "The crystal has moments on Os, which has no U, and in our tests on such compounds the gap in r²SCAN+U+rVV10 was typically a third of HSE06's."]}, "run_times": {"this_property": ["Our DFT code, r²SCAN+U+rVV10 single point with Bader charges (11 atoms, 120 k-points, spin-polarised): 46 s on 16 vCPUs (Intel Xeon)."]}}